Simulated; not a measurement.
{"formula": "Sr7Y6SF30", "space_group": "R-3", "property": "spin–orbit splittings at the band edges", "method": {"name": "r²SCAN with spin–orbit coupling", "program": "dft", "known_error": "In our tests on 11 semiconductors with no atom heavier than tellurium, r²SCAN's split-off energies were typically 5% under the measured ones (in Carrier and Wei, arXiv:cond-mat/0403409), while its gaps are usually too narrow, and its spin splittings have had only one test against measurement (Sakano et al., arXiv:1205.3005)."}, "notes": ["The bands, and so the gap, were made self-consistent with spin–orbit coupling, with no atom moved.", "The crystal has an inversion, which with time reversal keeps every level twofold, so no band's spins are split.", "Coordinates of k are in the reciprocal axes of the conventional cell.", "The remaining notes are on the crystal's structure and ground state.", "The gap of a halide in r²SCAN is typically 25 to 35% too narrow, by our tests."], "structure": {"cell": {"a": 14.441, "c": 9.834}, "sites": [["Sr", "3a", 0, 0, 0], ["Sr", "18f", 0.0116, 0.4353, 0.6718], ["Y", "18f", 0.052, 0.8684, 0.3268], ["S", "3b", 0, 0, 0.5], ["F", "18f", 0.0235, 0.4426, 0.9242], ["F", "18f", 0.0286, 0.4263, 0.4212], ["F", "18f", 0.0393, 0.9002, 0.7514], ["F", "18f", 0.051, 0.8655, 0.0875], ["F", "18f", 0.057, 0.2305, 0.5029]], "relaxed_in": "r²SCAN", "starting_structure": "a guess, made by putting other elements into another crystal's structure, and relaxing or resizing it with learned potentials"}, "values": {"r²SCAN_gap_without_the_coupling_eV": 5.89, "r²SCAN_gap_with_the_coupling_eV": 5.87, "valence_top_at": "Γ", "conduction_bottom_at": "zone-boundary point k = (0.5, 0, 0.5)", "valence_spin_splitting_meV": 0, "valence_spin_splitting_coefficient_α_eV_Å": 0, "conduction_spin_splitting_meV": 0, "conduction_spin_splitting_coefficient_α_eV_Å": 0}, "ground_state": {"method": "r²SCAN", "program": "dft", "energy_above_hull_meV_per_atom": 0, "magnetic_order": "none"}, "notes_on_the_results": {"notes": ["Without the coupling, the valence edge at the zone-boundary point k = (0.5, 0, 0.5) has three levels within 207 meV. With it, the second pair of levels there lies 42 meV lower than the first, and the third 222 meV lower. The closest fit to one threefold level has a split-off energy of 58 meV. That doesn't count as a value, since unrelated levels can fit an energy so far under their spread by chance.", "Without the coupling, the conduction edge isn't a threefold level that lies clear of the other bands, so it gets no split-off energy.", "The remaining notes are on the crystal's structure and ground state.", "The crystal's relaxation began in space group R3 with 44 atoms in the primitive cell, and ended within 0.03 Å of the higher symmetry of space group R-3."]}, "run_times": {"this_property": ["r²SCAN+SOC single point with band energies (44 atoms, 3×3×3 k-mesh, with a search for the band edges over many further k-points): 49 s on 16 vCPUs (AMD EPYC)."]}}